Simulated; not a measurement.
{"formula": "Cu2ZnGeSe4", "space_group": "I-4", "property": "surface energy and band edges", "of": {"face": "(1 2 3)", "terminations": ["Zn, with Se at 0.26 Å and Ge at 0.52 Å beneath it as cut", "Se, with Cu at 0.23 Å, Se at 0.48 Å, Cu at 0.75 Å, Se at 0.98 Å and Ge at 1.26 Å beneath it as cut"]}, "method": {"name": "r²SCAN on a slab", "program": "dft"}, "notes": ["The cut breaks 6.0 Cu–Se (2.39 to 2.42 Å), 2.4 Zn–Se (2.45 Å) and 1.2 Ge–Se (2.41 Å) bonds per nm², for the two new faces together.", "The slab's two sides differ, so its energy and stress are their means, and any pair of numbers is in the order of the terminations.", "The slab is bare and stoichiometric. A learned potential (PET-OMat) chose its cut.", "The remaining notes are on the crystal's structure and ground state.", "r²SCAN puts Cu's and Ag's filled d levels too high, so such a compound's gap is typically 0.6 to 1.1 eV too narrow, and can close."], "caution": "Some of these results are doubtful; see the notes after them.", "values": {"mean_surface_energy_J_per_m2": null, "ionisation_energy_eV": null, "electron_affinity_eV": null}, "structure": {"cell": {"a": 5.599, "c": 11.109}, "sites": [["Cu", "2a", 0, 0, 0], ["Cu", "2c", 0, 0.5, 0.25], ["Zn", "2b", 0, 0, 0.5], ["Ge", "2d", 0, 0.5, 0.75], ["Se", "8g", 0.2462, 0.2452, 0.1256]], "relaxed_in": "r²SCAN", "starting_structure": "a calculated one from the Open Quantum Materials Database", "slab": {"atoms": 64, "thickness_A": 16.6, "surface_cell": {"a": 6.82, "b": 12.52, "gamma": 100.6}}}, "ground_state": {"method": "r²SCAN", "program": "dft", "energy_above_hull_meV_per_atom": 3, "magnetic_order": "none"}, "notes_on_the_results": {"notes": ["As cut, the slab seems to have an electric field inside, from a polar cut or from charge that passes between its sides, and it wasn't relaxed. Another termination of this face needn't have one. Such a field tilts a slab's levels, and makes its energy depend on its thickness. So its figures are unreliable, and none is given as a value."], "on_the_method": {"known_error": "None applies, since it gives no value."}}, "run_times": {"this_property": ["The learned potential PET-OMat, first guess at the structure, which DFT may not use (8 atoms): 9 s on 4 vCPUs (AMD EPYC).", "The learned potential PET-OMat, screening and relaxations of candidate slabs, 5 runs (at most 128 atoms): from 41 s (1 face) to 2.6 min (14 faces) on 16 vCPUs, summing to 6.5 min.", "r²SCAN single point, 27 runs: from 13 s (8 atoms, 255 k-points) to 6.5 min (64 atoms, 40 k-points, cell with vacuum) on 16 vCPUs, summing to 56 min.", "r²SCAN single point, 5 runs: from 30 s (8 atoms, 225 k-points) to 48 s (8 atoms, 220 k-points) on 4 vCPUs (AMD EPYC), summing to 3.4 min.", "r²SCAN relaxation in a fixed cell, 6 runs (cell with vacuum): from 53 s (24 atoms, 16 k-points, 6 steps) to 3.5 min (72 atoms, 21 k-points, 5 steps) on 16 vCPUs (AMD EPYC), summing to 12 min.", "HSE06 single point with band energies (8 atoms, 5×5×5 k-mesh, bands at 1 k-point): 38 s on 16 vCPUs (AMD EPYC).", "r²SCAN single point with band energies, 2 runs (8 atoms, bands at 1 k-point): 13 s (5×5×5 k-mesh) and 14 s (128 k-points) on 4 vCPUs (AMD EPYC).", "HSE06 single point, 2 runs (cell with vacuum): 90 s (24 atoms, 9 k-points) and 14 min (48 atoms, 8 k-points) on 16 vCPUs (AMD EPYC).", "Together these used 24 vCPU-hours.", "These runs were for 7 cuts of its faces together."]}}